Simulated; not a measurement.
{"formula": "Na2Cr2USe6", "space_group": "C2/m", "property": "band gap", "method": {"name": "HSE06, without phonons or spin–orbit coupling", "program": "dft", "known_error": "We have no test on such magnets, and in our tests on four magnetic dioxides of actinides HSE06 missed the measured gap by 0.3 eV on average."}, "notes": ["The least direct gap is taken within one spin.", "HSE06's band edges were sought on its k-mesh, at points where the ground state's bands lie at or near their edges, and where its own levels pointed to a narrower gap. So a place that symmetry doesn't fix is usually taken from those bands, and is only rough.", "HSE06 can open a false gap in a magnetic chalcogenide, pnictide or intermetallic compound of V, Cr, Fe, Co or Ni that is really a metal, or make a real gap far too wide: in one of our tests three times the measured one.", "HSE06 with spin–orbit coupling isn't set up here for magnets.", "Spin–orbit coupling, which is left out, splits a partly filled f shell, and may change this gap markedly.", "Coordinates of k are in the reciprocal axes of the conventional cell.", "The remaining notes are on the crystal's structure and ground state.", "A partly filled 5f shell has several states in r²SCAN, and a calculation can end in one that is up to 0.1 eV per atom above the lowest, with another gap and another ranking of the magnetic orders.", "The ground state's moments on uranium are the spins alone, without the orbital moments that spin–orbit coupling brings. The real moments on uranium, and their order, may be quite different, or they may vanish.", "r²SCAN puts the filled 5f levels of uranium too high and the empty ones too low, so the real gap may be much wider than r²SCAN's.", "The ground state's two gaps alone don't show whether spin–orbit coupling has inverted the bands.", "r²SCAN can choose the wrong magnetic order, or give one to a crystal that really has none."], "caution": "The crystal's structure or ground state is in some doubt; see the notes after the results.", "values": {"band_gap_eV": 1.5, "gap_type": "indirect", "valence_top_at": "Γ", "conduction_bottom_at": "near k = (0.63, 0, −0.17)", "least_direct_gap_eV": 1.67, "least_direct_gap_at": "near k = (0.59, 0, −0.16)", "band_gap_with_spin_orbit_eV": null}, "structure": {"cell": {"a": 6.533, "b": 11.612, "c": 7.347, "beta": 106.9}, "sites": [["Na", "4g", 0, 0.1605, 0], ["Cr", "4h", 0, 0.3332, 0.5], ["U", "2c", 0, 0, 0.5], ["Se", "4i", 0.293, 0, 0.2869], ["Se", "8j", 0.2456, 0.1816, 0.7105]], "relaxed_in": "r²SCAN", "starting_structure": "a calculated one from the Alexandria database"}, "ground_state": {"method": "r²SCAN", "program": "dft", "energy_above_hull_meV_per_atom": 8, "band_gap_eV": 0.28, "band_gap_with_spin_orbit_eV": 0.21, "magnetic_order": "ferromagnetic", "kind_of_order_is_decided_in_this_method": false}, "notes_on_the_results": {"notes": ["Both edges belong to the majority spin.", "The remaining notes are on the crystal's structure and ground state.", "The magnetic order is undecided, since the lowest states are too close to rank with confidence."]}, "run_times": {"this_property": ["HSE06 single point with band energies, 2 runs (11 atoms, 30 k-points, bands at 8 k-points, spin-polarised): 12 to 17 min each on 16 vCPUs (Intel Xeon).", "PBEsol+U single point, 2 runs (11 atoms, 12 k-points, spin-polarised): 12 to 79 s each on 4 vCPUs (Intel Xeon).", "PBEsol+U search for the lowest filling of the orbitals (11 atoms, 12 k-points, spin-polarised, light settings): 2.2 min on 4 vCPUs (Intel Xeon).", "Together these used 8.0 vCPU-hours."]}}